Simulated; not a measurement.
{"formula": "Pd2CuAs", "space_group": "Fm-3m", "property": "orbital make-up of the electronic states", "method": {"name": "r²SCAN, with Löwdin's projections of the states", "program": "our DFT code", "known_error": "In our tests on 61 crystals, our DFT code and VASP agreed within 0.05 eV on a centre and 1 point on a share nine times in ten, but another choice of orbitals often changes a share by 10 to 60% of itself, and typically moves a centre by 0.1 eV, or by 0.3 for an early metal's d and 0.7 for a metal's p."}, "notes": ["Our DFT code projects the states on free atoms' orbitals, made orthogonal by Löwdin's method, and our own script averages over energy, so counts and shares are approximate.", "A shell's centre is the mean energy of the middle 80% of its filled states, over all its element's atoms, and its marks are the means around their 10% and 90% points. Its count includes its share of the bonds, so a formally empty shell has one too.", "Energies are from the Fermi level, and states are counted down to −12 eV, or −17 for As 4s and As 4p. A shell may have gaps between its marks, so its centre is a mean and needn't be a level. Weight in a distant band can pull a mark far out, and the centre too.", "Densities of states are of both spins, and are converged to about 5%, except beside narrow peaks and in dips. Those at the Fermi level are averaged over about 0.1 eV, so beside a steep edge they take in its tail.", "The rest of the states lies in shells that aren't named, such as most elements' outer s, or in no orbital, as between the atoms. Most metals' empty p shells aren't projected on, so their neighbours' counts and shares take in part of that weight."], "values": {"filled_shells": {"Pd 4d": {"electrons_per_atom": 9.3, "centre_eV": -3.23, "lower_mark_eV": -5.3, "upper_mark_eV": -1.2}, "Cu 3d": {"electrons_per_atom": 9.8, "centre_eV": -2.52, "lower_mark_eV": -4.0, "upper_mark_eV": -1.5}, "As 4s": {"electrons_per_atom": 1.7, "centre_eV": -11.45, "lower_mark_eV": -12.8, "upper_mark_eV": -2.1}, "As 4p": {"electrons_per_atom": 3.5, "centre_eV": -4.74, "lower_mark_eV": -6.9, "upper_mark_eV": -0.7}}, "states_at_the_fermi_level_per_eV_per_atom": 0.38, "mean_states_per_eV_per_atom_in_ranges_from_the_fermi_level": {"−1.5 to 0 eV": 0.7, "−0.3 to 0 eV": 0.4, "0 to 0.3 eV": 0.37, "0 to 1.5 eV": 0.29}, "shares_at_the_fermi_level_percent": {"Pd 4d": 42, "As 4p": 33, "Cu 3d": 8, "As 4s": 3, "the rest": 15}, "states_at_the_fermi_level_per_eV_per_atom_of_its_element": {"Pd 4d": 0.32, "Cu 3d": 0.12, "As 4s": 0.048, "As 4p": 0.49}}, "structure": {"cell": {"a": 6.125}, "sites": [["Pd", "8c", 0.25, 0.25, 0.25], ["Cu", "4a", 0, 0, 0], ["As", "4b", 0.5, 0.5, 0.5]], "relaxed_in": "r²SCAN", "starting_structure": "a calculated one from the Alexandria database"}, "ground_state": {"method": "r²SCAN", "program": "our DFT code", "energy_above_hull_meV_per_atom": 91, "magnetic_order": "none"}, "notes_on_the_results": {"notes": ["Within 1.5 eV of the Fermi level the density of states, per eV and atom and averaged over about 0.1 eV, is highest (2.27) at the lower end of that range. Within 1.5 eV of the Fermi level it is lowest (0.19) at +1.25 eV."]}, "run_times": {"this_property": ["Our DFT code, r²SCAN single point with density of states (4 atoms, 10×10×10 k-mesh, 19×19×19 k-mesh for the density of states): 14 s on 4 vCPUs (Intel Xeon)."]}}